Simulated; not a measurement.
{"formula": "KCoF3", "space_group": "Pm-3m", "property": "band gap and magnetic moments under pressure", "method": {"name": "r²SCAN+U (U = 2.3 eV on Co), from cells of slightly less and more volume with the shape and atoms relaxed, at 0 K", "program": "dft", "known_error": "In our tests of r²SCAN on nine mostly stiff crystals without moments, the gap's dE/d ln V was on average 1.0 eV from the measured one and its dE/dP 7 meV per GPa, though a soft crystal's error per GPa can be many times that, and those tests say nothing of a magnet's slopes."}, "notes": ["The remaining notes are on the crystal's structure and ground state.", "In our tests on five chlorides and bromides, the gap in r²SCAN with a U was up to 1.5 eV too narrow. We have tested no fluoride, whose gap may be several eV too narrow.", "r²SCAN+U can choose the wrong magnetic order, or give one to a crystal that really has none."], "structure": {"cell": {"a": 4.064}, "sites": [["K", "1a", 0, 0, 0], ["Co", "1b", 0.5, 0.5, 0.5], ["F", "3c", 0, 0.5, 0.5]], "relaxed_in": "r²SCAN+U (U = 2.3 eV on Co)", "starting_structure": "a measured one from the Crystallography Open Database"}, "values": {"gap_slope_with_pressure_meV_per_GPa": -14.7, "gap_slope_with_log_volume_eV": 1.21, "least_direct_gap_slope_with_log_volume_eV": 1.33, "log_moment_slope_with_log_volume": 0.07, "hydrostatic_bulk_modulus_GPa": 82.3}, "measured": ["The measured bulk modulus is 78.7 GPa, at room temperature, from the elastic constants, on a single crystal (assessed by Jones, thesis, 1976).", "Crystals usually soften as they warm, so a modulus that is measured at room temperature tends to lie below the true one at 0 K.", "Measured: bulk modulus 77.3 GPa (cubic perovskite, 298 K, adiabatic, from single-crystal elastic constants, ultrasonic pulse)."], "ground_state": {"method": "r²SCAN+U", "program": "dft", "energy_above_hull_meV_per_atom": 0, "band_gap_eV": 3.88, "magnetic_order": "antiferromagnetic"}, "notes_on_the_results": {"notes": ["With 2% less and more volume (steps of 0.02 in ln V), and the shape and atoms relaxed, in the same magnetic order, the pressure changes by +1.72 and −1.57 GPa, which is a bulk modulus of 82.3 GPa.", "The r²SCAN+U gap changes by −25 meV when squeezed and by +24 meV when stretched, so dE/d ln V is 1.21 eV and dE/dP is −14.7 meV per GPa.", "The least direct gap changes by −27 meV when squeezed and by +26 meV when stretched, so its dE/d ln V is 1.33 eV and its dE/dP is −16.2 meV per GPa.", "The integral of the spin density's size, which is 0.58 μB per atom, changes by −0.13% when squeezed and by +0.13% when stretched, so d ln m/d ln V is 0.07."]}, "run_times": {"this_property": ["r²SCAN+U relaxation in a fixed cell, 5 runs (10 atoms, 7×7×7 k-mesh, spin-polarised, 1 step): 8 to 12 s each on 16 vCPUs (AMD EPYC), summing to 47 s.", "r²SCAN+U single point with band energies, 3 runs (10 atoms, 7×7×7 k-mesh, bands at 36 k-points, spin-polarised): 8 to 10 s each on 16 vCPUs (AMD EPYC), summing to 27 s.", "Together these used 20 vCPU-minutes."]}}